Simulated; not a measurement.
{"material": "amorphous La₄₃Al₂₃Hf₂₀Nb₁₄ oxide", "family": "amorphous high-κ oxides", "design": {"base": "La", "second": "Al", "second_percent": 23, "third": "Hf", "third_percent": 20, "fourth": "Nb", "fourth_percent": 14, "nitrogen": 0}, "nominal_atomic_percent": {"Al": 8.39, "Hf": 7.3, "La": 15.69, "Nb": 5.11, "O": 63.5}, "method": "One cell of this glass, which learned potentials quenched from the melt and DFT then relaxed. One cell's values scatter about the glass's. Springs kept the hot anions from pairing. So fast a quench leaves more disorder than a real glass has, and the composition may really crystallise or unmix. VASP then calculated the cells in r²SCAN+rVV10 at one k-point, without spin. A cell counts as relaxed if no force is over 0.15 eV/Å. A learned potential proposes how the ions follow a strain or a field, and directions in which it slides are pinned. That can leave one cell's modulus a fifth too high. The moduli are Voigt's averages, an upper bound. Neighbours are counted within 1.32 times the cation's usual distance to its three nearest anions, and their means are over the cations. The mean bond length averages each kind of bond's median. The formation energy is from the elements' crystals and molecules, whose runs had their own cutoff and k-meshes, with no correction. The electrons' responses are plain r²SCAN's. The spectrum is of independent electrons on a finer mesh, with the empty bands raised by HSE06's shift. Tauc's line is fitted where α is 30,000 to 200,000 per cm, and no gap is given where it ends well below the cells' lowest transitions. The index is at 633 nm, from ε∞ in a finite field, with that spectrum's dispersion.", "check_against_measurements": {"summary": "Against measurements on dense films and bulk glasses of oxides and oxynitrides, this method's mean error, and its root-mean-square error in a change, were: density 1% low and 5% (45 cases); Young's modulus 18% low and 21% (29 cases); index 1% high and 3% (34 cases); dielectric constant κ 3% low and 37% (76 cases); Tauc gap 13% low and 23% (31 cases, and 1 with no value). Over amorphous materials of all sorts, they were 1% high and 2% for 50 bond lengths, and 1% high and 13% for 53 coordination numbers. No formation energy or thermal conductivity was compared.", "properties": {"density": {"bar": "met", "least_change_taken_as_resolved": "12%"}, "Young's modulus": {"bar": "missed, with an error in a change of 21% (23% among films), against a bar of 11% and 64% for predicting no change", "least_change_taken_as_resolved": "26%"}, "refractive index": {"bar": "missed, with an error in a change of 4.1% among films, against a bar of 3.5% and 19% for predicting no change", "least_change_taken_as_resolved": "7%"}, "dielectric constant κ": {"bar": "missed, with an error in a change of 37% (45% among films), against a bar of 15% and 90% for predicting no change", "least_change_taken_as_resolved": "57%"}, "Tauc gap": {"bar": "missed, with an error in a change of 23%, against a bar of 9% and 39% for predicting no change", "least_change_taken_as_resolved": "26%"}, "mean bond length": {"bar": "missed, with an error in a change of 2.7% among films, against a bar of 2% and 22% for predicting no change", "least_change_taken_as_resolved": "4%"}, "mean coordination number": {"bar": "missed, with an error in a change of 13% (15% among films), against a bar of 10% and 69% for predicting no change", "least_change_taken_as_resolved": "17%"}}}, "known_limit": "In the comparison with measurements, five of nine films with much La or Zr had a calculated κ of 1.6 to 1.8 times the measured one, though two of LaLuO₃ had a third too little. So a rise in κ that comes from adding either may not be real.", "atoms_in_the_cell": {"Al": 8, "Hf": 7, "La": 15, "Nb": 5, "O": 61}, "density_g_per_cm3": 6.093, "youngs_modulus_gpa": 103.606, "mean_coordination": 6.029, "mean_bond_length_angstrom": 2.229, "formation_energy_ev_per_atom": -3.518, "bulk_modulus_gpa": 93.885, "shear_modulus_gpa": 39.362, "failures": [], "structure_from_the_learned_potential": {"cubic_cell_side_angstrom": 11.145, "positions_angstrom": {"Al": [[4.77, 5.804, 2.957], [0.466, 5.903, 10.528], [5.577, 6.721, 10.309], [2.754, 7.884, 10.051], [10.142, 7.385, 0.914], [4.876, 2.607, 6.641], [5.804, 8.504, 1.756], [1.759, 1.606, 9.737]], "Hf": [[4.095, 10.575, 8.184], [8.532, 7.399, 6.664], [10.932, 6.331, 5.171], [2.809, 4.64, 5.399], [6.317, 3.629, 0.323], [8.87, 8.273, 3.553], [6.743, 9.135, 9.344]], "La": [[3.171, 4.862, 9.063], [8.3, 4.789, 2.704], [3.428, 10.906, 0.593], [6.095, 9.857, 5.304], [7.337, 0.251, 1.283], [10.671, 2.885, 0.411], [10.318, 10.226, 9.811], [8.601, 5.416, 9.38], [1.96, 7.594, 2.355], [0.061, 3.338, 7.666], [1.992, 8.281, 6.714], [2.627, 0.676, 5.045], [10.172, 10.8, 5.82], [8.239, 3.789, 6.056], [7.611, 1.263, 8.605]], "Nb": [[11.014, 2.726, 3.914], [11.073, 10.589, 2.303], [5.402, 6.248, 6.594], [5.505, 2.418, 3.518], [2.761, 3.522, 1.314]], "O": [[9.762, 5.629, 6.9], [6.701, 2.401, 1.997], [4.434, 4.281, 7.047], [6.017, 5.044, 1.978], [5.929, 0.74, 4.05], [3.259, 4.883, 2.683], [6.726, 3.704, 4.28], [1.778, 4.553, 0.08], [10.082, 2.16, 5.63], [10.785, 4.508, 9.783], [7.153, 5.614, 7.203], [5.107, 10.297, 9.931], [6.37, 7.987, 0.121], [6.385, 7.68, 5.965], [3.919, 2.113, 2.418], [2.705, 0.205, 9.483], [6.238, 10.306, 7.688], [1.592, 5.006, 6.905], [2.416, 8.82, 0.322], [8.734, 6.568, 4.662], [8.381, 4.144, 0.41], [6.559, 2.281, 6.818], [8.796, 7.007, 1.925], [2.973, 8.915, 8.634], [10.929, 7.781, 3.672], [1.234, 10.561, 6.277], [10.078, 7.018, 10.37], [10.666, 7.96, 6.406], [8.392, 8.225, 8.454], [5.8, 7.452, 8.718], [0.369, 0.775, 3.821], [10.645, 9.058, 1.157], [4.253, 3.573, 0.11], [10.49, 0.504, 0.912], [1.815, 6.337, 4.691], [0.415, 6.37, 1.151], [9.591, 2.642, 2.671], [2.097, 2.912, 8.675], [6.999, 8.815, 3.027], [0.007, 1.434, 9.61], [2.036, 1.856, 0.342], [3.892, 6.655, 10.579], [8.812, 3.238, 8.264], [4.734, 5.732, 4.79], [3.871, 9.811, 6.122], [3.969, 1.189, 7.114], [1.571, 3.03, 5.057], [5.398, 10.225, 1.562], [6.737, 1.841, 10.662], [10.368, 4.533, 4.35], [4.182, 2.823, 4.992], [6.26, 5.127, 10.102], [3.736, 6.713, 7.186], [8.433, 9.129, 5.474], [9.477, 10.29, 3.311], [9.452, 11.075, 7.962], [1.026, 3.179, 2.372], [1.757, 10.118, 2.584], [8.091, 10.404, 10.395], [4.537, 7.482, 2.464], [1.555, 6.738, 9.437]]}}, "structure_relaxed_by_dft": {"cubic_cell_side_angstrom": 11.079, "positions_angstrom": {"Al": [[4.733, 5.77, 2.997], [0.539, 5.866, 10.497], [5.516, 6.681, 10.363], [2.714, 7.875, 9.917], [10.066, 7.306, 0.972], [4.993, 2.587, 6.642], [5.759, 8.511, 1.782], [1.704, 1.685, 9.565]], "Hf": [[4.063, 10.537, 8.083], [8.479, 7.339, 6.621], [10.932, 6.279, 5.207], [2.733, 4.716, 5.005], [6.291, 3.5, 0.368], [8.833, 8.255, 3.551], [6.628, 9.059, 9.326]], "La": [[3.425, 4.768, 9.19], [8.262, 4.773, 2.752], [3.39, 10.88, 0.528], [6.12, 9.832, 5.312], [7.472, 0.149, 1.319], [10.477, 2.844, 0.337], [10.151, 9.405, 9.528], [8.475, 5.414, 9.376], [1.94, 7.641, 2.284], [0.051, 3.514, 7.645], [2.078, 8.217, 6.52], [2.719, 0.74, 4.902], [10.231, 10.679, 5.736], [8.151, 3.754, 6.085], [7.834, 1.152, 8.561]], "Nb": [[10.89, 2.696, 3.906], [10.994, 10.539, 2.232], [5.375, 6.163, 6.695], [5.367, 2.431, 3.526], [2.635, 3.432, 1.328]], "O": [[9.725, 5.6, 6.889], [6.493, 2.183, 2.001], [4.951, 4.227, 7.311], [5.907, 4.857, 2.064], [5.439, 0.757, 4.218], [3.186, 4.835, 2.838], [6.723, 3.574, 4.269], [1.863, 4.609, 0.072], [10.045, 2.174, 5.643], [10.681, 4.562, 9.775], [7.225, 5.656, 7.22], [4.972, 10.117, 9.881], [6.361, 7.928, 0.178], [6.346, 7.621, 6.002], [3.675, 2.117, 2.549], [2.712, 0.318, 9.348], [6.226, 10.246, 7.702], [1.281, 5.175, 6.361], [2.277, 8.867, 0.19], [8.694, 6.54, 4.664], [8.289, 4.166, 0.472], [6.653, 2.034, 6.728], [8.69, 6.966, 1.938], [2.921, 8.886, 8.498], [10.86, 7.886, 3.676], [1.344, 10.483, 6.117], [10.039, 7.061, 10.325], [10.638, 7.947, 6.445], [8.338, 8.099, 8.487], [5.721, 7.308, 8.711], [0.33, 0.781, 3.753], [10.561, 8.974, 1.142], [4.233, 3.374, 0.17], [10.367, 0.513, 0.886], [1.89, 6.568, 4.481], [0.38, 6.28, 1.186], [9.44, 2.605, 2.683], [2.151, 3.043, 8.556], [6.964, 8.87, 3.021], [11.043, 1.709, 9.409], [1.939, 1.892, 0.27], [3.831, 6.708, 10.634], [8.724, 3.294, 8.296], [4.722, 5.711, 4.828], [3.934, 9.72, 6.07], [3.982, 1.215, 7.022], [1.592, 3.014, 4.849], [5.373, 10.216, 1.52], [6.952, 1.804, 10.602], [10.313, 4.547, 4.277], [4.176, 3.032, 5.079], [6.091, 5.051, 10.133], [3.628, 6.459, 7.22], [8.419, 9.086, 5.444], [9.34, 10.299, 3.2], [9.523, 10.761, 7.877], [0.918, 3.205, 2.272], [1.782, 10.126, 2.505], [8.048, 10.193, 10.314], [4.529, 7.437, 2.47], [1.553, 6.687, 9.337]]}}, "run_times": ["melt and quench on the learned potential PET-MAD-S 1.6 (with VASP's single points, to correct its pressure), 6 runs (96 to 102 atoms): 5,135 to 5,630 s each on 4 vCPUs (AMD EPYC, Intel Xeon).", "r²SCAN+rVV10 relaxation in VASP, 6 runs (96 to 102 atoms): 854 to 2,909 s each on 16 vCPUs (AMD EPYC).", "r²SCAN response to a field in VASP, 4 runs (96 to 101 atoms): 1,634 to 3,398 s each on 16 vCPUs (AMD EPYC, Intel Xeon).", "r²SCAN+rVV10 force constants in VASP, 4 runs (96 to 101 atoms): 592 to 1,307 s each on 16 vCPUs (AMD EPYC).", "r²SCAN+rVV10 elastic constants in VASP, 6 runs (96 to 102 atoms): 1,506 to 3,143 s each on 16 vCPUs (AMD EPYC, Intel Xeon).", "HSE06 levels in VASP, 4 runs (96 to 101 atoms): 331 to 620 s each on 16 vCPUs (AMD EPYC).", "r²SCAN optical spectrum in VASP, 4 runs (96 to 101 atoms): 1,003 to 1,215 s each on 16 vCPUs (AMD EPYC)."]}